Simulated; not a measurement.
{"formula": "TaNiSe3", "space_group": "Ama2", "property": "band gap", "method": {"name": "HSE06, without phonons or spin–orbit coupling, but for the values that name the coupling", "program": "dft", "known_error": "In our tests HSE06 closed several narrow gaps, of up to 0.3 eV, and an optical one of 0.75 eV. A zero can also be false where the real crystal has a lower symmetry."}, "notes": ["The calculation keeps the crystal's symmetry, so it could miss a gap that needs orbitals or charges to order, or atoms to pair."], "values": {"band_gap_eV": 0.0, "band_gap_with_spin_orbit_eV": 0.0}, "structure": {"cell": {"a": 3.49, "b": 21.602, "c": 5.964}, "sites": [["Ni", "4b", 0.25, 0.1319, 0], ["Ta", "4b", 0.25, 0.3359, 0.1672], ["Se", "4b", 0.25, 0.122, 0.3912], ["Se", "4b", 0.25, 0.2327, 0.8649], ["Se", "4b", 0.25, 0.4312, 0.3978]], "relaxed_in": "r²SCAN+rVV10", "starting_structure": "a calculated one from the Alexandria database"}, "ground_state": {"method": "r²SCAN+rVV10", "program": "dft", "energy_above_hull_meV_per_atom": 102, "band_gap_eV": 0.0, "band_gap_with_spin_orbit_eV": 0.0, "magnetic_order": "none"}, "notes_on_the_results": {"notes": ["When HSE06 is made self-consistent with spin–orbit coupling, there is still no gap."]}, "run_times": {"this_property": ["HSE06 single point with band energies (10 atoms, 72 k-points, bands at 7 k-points): 78 s on 16 vCPUs (Intel Xeon).", "HSE06 single point (10 atoms, 72 k-points): 57 s on 16 vCPUs (Intel Xeon).", "r²SCAN+SOC single point with band energies (10 atoms, 112 k-points, with a search for the band edges over many further k-points): 66 s on 16 vCPUs (Intel Xeon).", "HSE06+SOC single point with band energies (10 atoms, 72 k-points, bands at 2 k-points): 12 min on 32 vCPUs (Intel Xeon).", "r²SCAN single point, 2 runs (10 atoms): 13 s (48 k-points) and 71 s (378 k-points) on 4 vCPUs (Intel Xeon).", "r²SCAN single point with band energies (10 atoms, 192 k-points, bands at 168 k-points): 37 s on 16 vCPUs (Intel Xeon).", "Together these used 7.3 vCPU-hours."]}}